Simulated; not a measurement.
{"series": "A molecule breaks one of a surface atom's bonds (the etchant: X₂; the proton's relay: none; the surface: Si₀.₅Ge₀.₅(100)-(2×1), with one X on each dimer atom; the site: atom 54, (*Ge)(*Si)(*SiX)GeX; the bond: to *SiX (a dimer bond); the atom's end groups: X; the atom's bonds to the solid: 3)", "what_changes": "the halogen X", "about": "These values are gathered from the members' own records, and the series may have further members that aren't given here. A pair of members is compared in the methods that have both. The methods disagree on it if two put it in opposite orders, each by more than any stated margin, and it's otherwise too close to tell if one is within that margin. Signs are counted likewise. A percentage is null where the mean size is within the margin. Agreement between methods doesn't show that they're right.", "quantities": [{"quantity": "the adsorption energy, in eV", "methods_and_checks": [{"for": ["F"], "about": "Plane-wave PAW DFT on slabs in VASP 6.6.1, with no zero-point terms. A learned potential proposed the structures, r²SCAN+rVV10 converged them, and any other method is a single point on those. Where 17 saddles from the same search were set against experiments, mostly for small molecules on silicon and metals, r²SCAN+rVV10's energy from the gas was off by 0.38 eV on average (70% of their mean size), and too low in 16. Against seven measured activation energies of eliminations from silanes, halodisilanes and germanes in the gas, r²SCAN+rVV10 with zero-point terms was off by 0.18 eV on average (8%), and missed our mark on the changes between like reactions (0.28 eV off, or about 100% of their mean size). On those molecules ωB97M-V (7%) and CCSD(T) (5%) met our marks. The highest step of one atom's removal didn't predict the measured activation energies of eight whole etches of Si and SiO₂, and missed our mark. Three of those, all by halogens or their atoms, had a stage for which no path to a stable product was found, and the other five were off by 0.8 eV on average (about 80%). These checks, and any counts of repeated searches, are from calculations in our DFT code, another code. The quickest 26 of 28 steps that were searched afresh in both codes had the same sort of outcome, though in one a search found only a part of the path. Their r²SCAN+rVV10 barriers and other energies differed by a mean 0.018 eV (under 2%), and by at most 0.05 eV but for two reaction energies (0.13 and 0.28 eV), whose searches probably found different products. The other 2 weren't compared. RPBE has no dispersion term, so can put a state that dispersion binds, as it does a large adsorbed molecule, far too high. The methods' agreement is therefore also counted without it."}, {"for": ["Cl"], "about": "Plane-wave PAW DFT on slabs in VASP 6.6.1, with no zero-point terms. A learned potential proposed the structures, r²SCAN+rVV10 converged them, and any other method is a single point on those. Where 17 saddles from the same search were set against experiments, mostly for small molecules on silicon and metals, r²SCAN+rVV10's energy from the gas was off by 0.38 eV on average (70% of their mean size), and too low in 16. Against seven measured activation energies of eliminations from silanes, halodisilanes and germanes in the gas, r²SCAN+rVV10 with zero-point terms was off by 0.18 eV on average (8%), and missed our mark on the changes between like reactions (0.28 eV off, or about 100% of their mean size). On those molecules ωB97M-V (7%) and CCSD(T) (5%) met our marks. The highest step of one atom's removal didn't predict the measured activation energies of eight whole etches of Si and SiO₂, and missed our mark. Three of those, all by halogens or their atoms, had a stage for which no path to a stable product was found, and the other five were off by 0.8 eV on average (about 80%). These checks, and any counts of repeated searches, are from calculations in our DFT code, another code. The quickest 26 of 28 steps that were searched afresh in both codes had the same sort of outcome, though in one a search found only a part of the path. Their r²SCAN+rVV10 barriers and other energies differed by a mean 0.018 eV (under 2%), and by at most 0.05 eV but for two reaction energies (0.13 and 0.28 eV), whose searches probably found different products. The other 2 weren't compared. RPBE has no dispersion term, so can put a state that dispersion binds, as it does a large adsorbed molecule, far too high. The methods' agreement is therefore also counted without it. A value “on a cluster” is a hybrid's on the slab, corrected to the named method on a cluster that is cut from it, and so isn't independent of that hybrid's."}], "members": [{"member": "F", "note": "Its own record lists a doubt. A search for the etchant's first reaction there has a record of its own.", "r²SCAN+rVV10": -0.29, "HSE06-D3(BJ)": -0.06, "rev-vdW-DF2": -0.23, "RPBE": 0.13}]}, {"quantity": "the reaction energy, in eV", "methods_and_checks": [{"for": ["F"], "about": "Plane-wave PAW DFT on slabs in VASP 6.6.1, with no zero-point terms. A learned potential proposed the structures, r²SCAN+rVV10 converged them, and any other method is a single point on those. Where 17 saddles from the same search were set against experiments, mostly for small molecules on silicon and metals, r²SCAN+rVV10's energy from the gas was off by 0.38 eV on average (70% of their mean size), and too low in 16. Against seven measured activation energies of eliminations from silanes, halodisilanes and germanes in the gas, r²SCAN+rVV10 with zero-point terms was off by 0.18 eV on average (8%), and missed our mark on the changes between like reactions (0.28 eV off, or about 100% of their mean size). On those molecules ωB97M-V (7%) and CCSD(T) (5%) met our marks. The highest step of one atom's removal didn't predict the measured activation energies of eight whole etches of Si and SiO₂, and missed our mark. Three of those, all by halogens or their atoms, had a stage for which no path to a stable product was found, and the other five were off by 0.8 eV on average (about 80%). These checks, and any counts of repeated searches, are from calculations in our DFT code, another code. The quickest 26 of 28 steps that were searched afresh in both codes had the same sort of outcome, though in one a search found only a part of the path. Their r²SCAN+rVV10 barriers and other energies differed by a mean 0.018 eV (under 2%), and by at most 0.05 eV but for two reaction energies (0.13 and 0.28 eV), whose searches probably found different products. The other 2 weren't compared. RPBE has no dispersion term, so can put a state that dispersion binds, as it does a large adsorbed molecule, far too high. The methods' agreement is therefore also counted without it."}, {"for": ["Cl"], "about": "Plane-wave PAW DFT on slabs in VASP 6.6.1, with no zero-point terms. A learned potential proposed the structures, r²SCAN+rVV10 converged them, and any other method is a single point on those. Where 17 saddles from the same search were set against experiments, mostly for small molecules on silicon and metals, r²SCAN+rVV10's energy from the gas was off by 0.38 eV on average (70% of their mean size), and too low in 16. Against seven measured activation energies of eliminations from silanes, halodisilanes and germanes in the gas, r²SCAN+rVV10 with zero-point terms was off by 0.18 eV on average (8%), and missed our mark on the changes between like reactions (0.28 eV off, or about 100% of their mean size). On those molecules ωB97M-V (7%) and CCSD(T) (5%) met our marks. The highest step of one atom's removal didn't predict the measured activation energies of eight whole etches of Si and SiO₂, and missed our mark. Three of those, all by halogens or their atoms, had a stage for which no path to a stable product was found, and the other five were off by 0.8 eV on average (about 80%). These checks, and any counts of repeated searches, are from calculations in our DFT code, another code. The quickest 26 of 28 steps that were searched afresh in both codes had the same sort of outcome, though in one a search found only a part of the path. Their r²SCAN+rVV10 barriers and other energies differed by a mean 0.018 eV (under 2%), and by at most 0.05 eV but for two reaction energies (0.13 and 0.28 eV), whose searches probably found different products. The other 2 weren't compared. RPBE has no dispersion term, so can put a state that dispersion binds, as it does a large adsorbed molecule, far too high. The methods' agreement is therefore also counted without it. A value “on a cluster” is a hybrid's on the slab, corrected to the named method on a cluster that is cut from it, and so isn't independent of that hybrid's."}], "members": [{"member": "F", "note": "Its own record lists a doubt. A search for the etchant's first reaction there has a record of its own.", "r²SCAN+rVV10": -7.74, "HSE06-D3(BJ)": -7.45, "rev-vdW-DF2": -7.26, "RPBE": -6.58}]}]}